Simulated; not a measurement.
{"formula": "AgInSe2", "space_group": "R-3m", "property": "barrier to an atom's migration", "of": {"atom": "Ag", "mechanism": "interstitial", "path": "the easiest"}, "method": {"name": "r²SCAN in a supercell, on paths from nudged elastic bands in the learned potential PET-MAD", "program": "The DFT code, with UPET 0.3.1 and ASE 3.30 for the paths", "known_error": "For self-interstitials in our tests, plain r²SCAN was within 0.06 eV of the measured barrier in four pure metals, and 0.8 eV above it in platinum."}, "notes": ["The barrier is the least energy, above the lowest form of one isolated interstitial, at which the hops that were found join into an endless path. The energy to make the interstitial, its binding to other defects, and zero-point motion are left out.", "The potential's own figures, the hops' lengths and the size corrections come from structures that the learned potential PET-MAD relaxed and DFT didn't. The potential was trained on r²SCAN.", "Each energy has its own size correction, for the strain between the defect and its periodic copies, which the potential finds in a cell of 256 atoms.", "The search follows a limited number of forms and hops, and can miss a lower path.", "Fixed settings of the search for hops, unless a run says otherwise: BFGS relaxes the defect's forms to 0.015 eV/Å or for 150 steps, whichever comes first. Each hop is first relaxed halfway along, in up to 5 of the roomiest ways past the atoms in between. Only hops that may bear on a barrier, and a few more, get a band, by one of those ways. Another way gets one only if its middle lies below that band's top, so a lower way can be missed. A band starts with 5 to 9 images between its ends, and has springs of 1 eV/Å² and the improved tangent. FIRE moves it to 0.3 eV/Å or for 25 steps, and then, with its top image climbing and looser limits for the others, to 0.04 eV/Å or for 80 steps. A band that passes a resting place is split there. A top image that hasn't settled is then moved on its own, by BFGS. A hop is given up if its ends relax to other places, if over 0.12 eV/Å is left on its top image, or if an atom jumps over 2.2 Å between images. In a larger cell BFGS relaxes each form and saddle to 0.01 eV/Å or for 110 steps, with a saddle kept from moving along its unstable mode, or along its band if none is found. It counts as lost there if its fastest atom's distance to one of its 4 nearest neighbours changes by over 0.3 Å. Any band still running 120 minutes into the search is stopped, and so is any relaxation at 180 minutes.", "Fixed settings of the denser bands in PET-MAD: up to 12 hops that still have no saddle, and may decide the easiest path or the barrier that was asked for, get such bands from two starts, and keep the lower. Those have 7 to 35 images between their ends, whatever number the run has set, and springs of 5 eV/Å². FIRE moves them whole for up to 250 steps, and only then do their top images climb, by BFGS. They are given up 220 minutes into the search, and in this potential the search's other two limits on time are 180 minutes longer than usual.", "Fixed settings of DFT's correction of a hop: it takes up to 10 quasi-Newton steps, which start from the potential's force constants and move no atom over 0.2 Å. They end once the next is predicted to change the energy by under 0.02 eV, or 0.06 after the last that is allowed, and that change is added. A saddle whose first forces reach 0.15 eV/Å (rms) is also tested by a step off it, if any step is left.", "The remaining notes are on the crystal's structure and ground state.", "A real form can lie above another if it is made at high pressure or temperature. DFT can also misrank two forms, as r²SCAN puts rutile above anatase, and hcp Co above bcc.", "r²SCAN puts Cu's and Ag's filled d levels too high, so such a compound's gap is typically 0.6 to 1.1 eV too narrow, and can close."], "caution": "Some of these results are doubtful; see the notes after them.", "values": {"barrier_eV": 0.06, "path_crosses_the_crystal": "in the ab plane", "hops_calculated_in_DFT": [{"between": "form A and form B", "atoms_move_by_Å": [1.43, 1.08], "saddle_above_the_lowest_form_eV": 0.06}], "energy_above_the_lowest_form_eV": {"form A": 0.0, "form B": 0.06}, "size_correction_in_the_barrier_eV": -0.03, "by_the_learned_potential_alone": {"barrier_eV": 0.06, "energies_along_the_limiting_hop_without_size_correction_eV": [0.0, 0.01, 0.03, 0.06, 0.07, 0.08, 0.09]}}, "structure": {"cell": {"a": 3.964, "c": 19.891}, "sites": [["Ag", "3a", 0, 0, 0], ["In", "3b", 0, 0, 0.5], ["Se", "6c", 0, 0, 0.2464]], "relaxed_in": "r²SCAN", "starting_structure": "a calculated one from the Materials Project"}, "ground_state": {"method": "r²SCAN", "program": "dft", "energy_above_hull_meV_per_atom": 66, "magnetic_order": "none"}, "notes_on_the_results": {"notes": ["The supercell has 64 atoms and repeats every 11.3 Å, with the crystal's lattice held. The interstitial is neutral, since the crystal comes out as a metal. If the real one has a gap, its interstitial may be charged, and have another barrier.", "As the potential relaxes it, without DFT, the interstitial can rest in several forms. Form A is at (0.33, 0.67, 0.05), with 4 Se at 2.63 to 2.67 Å, 1 In at 2.75 Å and 3 Ag at 2.82 Å. Form B, which is 0.06 eV higher, is a pair of Ag atoms 2.86 Å apart, in place of one on a site of Ag. Form C, which is 0.69 eV higher, is at (0.10, 0.05, 0.12), with 4 Se at 2.52 to 2.72 Å, 3 In at 2.69 to 3.00 Å and 1 Ag at 2.74 Å.", "In the potential the limiting hop only rises, with no saddle, so its top is the interstitial at its upper end.", "On the potential's interstitial and saddle, r²SCAN found forces of 0.06 eV/Å (rms). Relaxing them in r²SCAN moved atoms by up to 0.13 Å. That took 1 step for the interstitial and 1 step for the saddle.", "Of 15 candidate hops, the potential has a finished band for 14. The search dropped 1 of the 15 beforehand, for lying over about 5 eV halfway or for sliding to another resting place. With no correction for the cell's size, it has the limiting hop's top at 0.09 eV. The lowest hops that this calculation left to the potential are one from form B to form B, in which 3 atoms move together, by 2.91, 1.44 and 1.43 Å, with its top at 0.18 eV; one from form B to form B, in which 3 atoms move together, by 2.19, 1.44 and 1.43 Å, at 0.18 eV; one from form A to form B, in which 2 atoms move together, by 2.36 and 1.44 Å, at 0.18 eV.", "Joining hops into one network in all three directions takes 1.38 eV without a size correction, by a calculation that rests partly on structures which only the potential relaxed.", "In the supercell the potential has 0.09 eV for the saddle that limits its own easiest path, and on the same structures, with no atom moved, a second potential, PET-OMat, has 0.13 eV.", "The remaining notes are on the crystal's structure and ground state.", "The crystal lies 66 meV per atom above another structure of this formula, a measured one (COD 1509409) in space group I-42d."]}, "run_times": {"this_property": ["The learned potential PET-MAD, relaxations and nudged elastic bands for an interstitial's hops, then single points of the smaller cell in PET-OMat (65 atoms, at least 14 paths, minima and saddles relaxed again with 257 atoms): 7.6 min on 16 vCPUs (Intel Xeon).", "The learned potential PET-MAD, finite-difference Hessian to precondition DFT's steps, 3 runs (65 atoms): 40 to 43 s each on 4 vCPUs (Intel Xeon), summing to 2.1 min.", "r²SCAN single point, 6 runs (65 atoms, 54 k-points): 88 s to 2.6 min each on 16 vCPUs (AMD EPYC), summing to 11 min.", "Together these used 5.1 vCPU-hours."]}}